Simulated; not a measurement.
{"formula": "Nd(OH)Se", "space_group": "P2_1/m", "property": "band gap", "method": {"name": "HSE06, without phonons or spin–orbit coupling", "program": "our DFT code", "known_error": "In our tests on six semiconductors with 4f electrons in the core, HSE06's gap was narrower than the measured one, mostly an edge of absorption, by 0.35 eV on average and by up to 0.6."}, "notes": ["HSE06's band edges were sought on its k-mesh, at points where the ground state's bands lie at or near their edges, and where its own levels pointed to a narrower gap. So a place that symmetry doesn't fix is usually taken from those bands, and is only rough.", "Real 4f levels can lie within the gap, and absorb light below it.", "Coordinates of k are in the reciprocal axes of the conventional cell.", "The remaining notes are on the crystal's structure and ground state.", "Nd is calculated as trivalent, with its 4f electrons held in the core, so their moment and levels are left out. Its PAW file is pslibrary's, regenerated with an added f projector that was set by agreement with VASP."], "structure": {"cell": {"a": 5.88, "b": 4.171, "c": 6.672, "beta": 114.37}, "sites": [["Nd", "2e", 0.148, 0.25, 0.2823], ["O", "2e", 0.828, 0.25, 0.9062], ["H", "2e", 0.6588, 0.25, 0.8967], ["Se", "2e", 0.686, 0.25, 0.3543]], "relaxed_in": "r²SCAN", "starting_structure": "a calculated one, made by putting other elements into a structure from the Materials Project or the Crystallography Open Database and relaxing it with the learned potential PET-OMat"}, "values": {"band_gap_eV": 3.02, "gap_type": "indirect", "valence_top_at": "zone-boundary point k = (0, 0, 0.5)", "conduction_bottom_at": "near k = (0, 0.33, 0)", "least_direct_gap_eV": 3.5, "least_direct_gap_at": "near k = (0.06, 0.27, −0.01)"}, "ground_state": {"method": "r²SCAN", "program": "our DFT code", "energy_above_hull_meV_per_atom": 0, "band_gap_eV": 2.5, "magnetic_order_without_4f_moments": "none"}, "run_times": {"this_property": ["Our DFT code, HSE06 single point with band energies (8 atoms, 72 k-points, bands at 5 k-points): 91 s on 16 vCPUs (Intel Xeon)."]}}